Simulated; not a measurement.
{"formula": "Ba2Sr3As4", "space_group": "P2_1/c", "property": "refractive index and optical absorption", "method": {"name": "r²SCAN+rVV10 by independent particles, moved to HSE06's gap, without excitons, local fields, phonons or spin–orbit coupling", "program": "dft", "known_error": "In our tests on 54 crystals with direct gaps over 1.2 eV, it missed the refractive index measured below the gap by 3% on average, while Abbe numbers were about a quarter too high, and absorption near the edge was often only half the measured."}, "notes": ["Local fields, which are strong in a molecule or a molecular ion, would lower the index most along its bonds, and can halve the birefringence.", "The onsets share the error of HSE06's gap. In our tests on 150 semiconductors to which it gave 1 to 4 eV, HSE06 missed the measured gap by 0.3 eV on average, and was up to about 1 eV too narrow in ionic ones.", "Coordinates of k are in the reciprocal axes of the conventional cell."], "caution": "Some of these results are doubtful; see the notes after them.", "values": {"refractive_index_at_long_wavelengths": 2.89, "electronic_permittivity": 8.37, "refractive_index_at_589_nm": 3.3, "refractive_index_at_589_nm_by_polarisation": {"nearly perpendicular to the bc plane": 3.17, "at 7° from c": 3.31, "along b": 3.41}, "birefringence_at_long_wavelengths": 0.092, "birefringence_at_589_nm": 0.242, "abbe_number": null, "onset_of_direct_absorption_at_1_per_μm_eV": 1.45, "onset_above_band_gap_eV": 0.16, "onset_of_direct_absorption_at_10_per_μm_eV": 2.41, "direct_absorption_at_589_nm_per_μm": 5.3, "efficiency_of_an_ideal_solar_cell_0.5_μm_thick_by_direct_absorption_percent": 28.0}, "structure": {"cell": {"a": 8.911, "b": 8.352, "c": 8.284, "beta": 114.13}, "sites": [["Ba", "4e", 0.3058, 0.1785, 0.4529], ["Sr", "2a", 0, 0, 0], ["Sr", "4e", 0.2854, 0.6516, 0.288], ["As", "4e", 0.003, 0.1085, 0.6097], ["As", "4e", 0.3954, 0.5349, 0.6785]], "relaxed_in": "r²SCAN+rVV10", "starting_structure": "a guess, made by putting other elements into another crystal's structure, and relaxing or resizing it with learned potentials"}, "ground_state": {"method": "r²SCAN+rVV10", "program": "dft", "energy_above_hull_meV_per_atom": 0, "magnetic_order": "none"}, "notes_on_the_results": {"notes": ["Every transition is moved up by 0.37 eV, which makes the least direct gap 1.43 eV, as in HSE06. The band gap in HSE06 is 1.29 eV, and without phonons nothing is absorbed between the two.", "The transition across r²SCAN+rVV10's least direct gap, at a point near k = (0.11, 0.35, −0.2), is weak: its Kane energy 2|p|²/m is 0.05 eV, as a mean over polarisations. The first transition at that point whose mean Kane energy is 1 eV or more lies 1.26 eV higher.", "The polarisations' onsets lie close together: their spread, from where one reaches 1 per μm to where all do, is 0.02 eV.", "Up to 8 eV, the mean ε₂, smoothed, has peaks of 2.4 at 1.8 eV, 12 at 3.8 eV and 10 at 4.6 eV.", "Light of 589 nm lies above the direct gap, so the index there is the real part of a complex one, which we haven't tested and which can change fast with the wavelength. The mean index rises by 0.6718 from 656 to 486 nm, for an Abbe number of 3.4, which doesn't count, since the crystal absorbs at or near those wavelengths.", "Sunlight (AM1.5G) offers 36.1 mA/cm² above the band gap of 1.29 eV, of which a film 500 nm thick on a mirror, with no reflection at its front, absorbs 30.7. With only the radiative loss of a perfect absorber with that gap, a film's efficiency would be 28.0%.", "The remaining notes are on the crystal's structure and ground state.", "At its size, the gap in r²SCAN+rVV10 is typically 20 to 40% too narrow, by our tests, and can be under half the real one."]}, "run_times": {"this_property": ["HSE06 single point with band energies (18 atoms, 36 k-points, bands at 8 k-points): 7.3 min on 32 vCPUs (AMD EPYC).", "r²SCAN+rVV10 single point with independent-particle optics, 2 runs (18 atoms, 72 k-points): 21 s (1 k-point for the optics, 79 empty bands) and 31 min (148 empty bands) on 16 vCPUs (AMD EPYC).", "Together these used 12 vCPU-hours."]}}